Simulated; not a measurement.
{"formula": "CdSO4", "space_group": "Cmcm", "property": "refractive index and optical absorption", "method": {"name": "r²SCAN by independent particles, moved to HSE06's gap, without excitons, local fields, phonons or spin–orbit coupling", "program": "dft", "known_error": "In our tests on 54 crystals with direct gaps over 1.2 eV, it missed the refractive index measured below the gap by 3% on average, while Abbe numbers were about a quarter too high, and absorption near the edge was often only half the measured."}, "notes": ["The remaining notes are on the crystal's structure and ground state.", "The gap in r²SCAN is typically 20 to 30% too narrow, by our tests."], "values": {"refractive_index_at_long_wavelengths": 1.66, "electronic_permittivity": 2.77, "refractive_index_at_589_nm": 1.68, "refractive_index_at_589_nm_by_polarisation": {"along a": 1.67, "along b": 1.67, "along c": 1.7}, "birefringence_at_long_wavelengths": 0.029, "birefringence_at_589_nm": 0.029, "abbe_number": 69, "onset_of_direct_absorption_at_1_per_μm_eV": 6.65, "onset_above_band_gap_eV": 1.62, "onset_of_direct_absorption_at_10_per_μm_eV": 7.32, "direct_absorption_at_589_nm_per_μm": 0, "efficiency_of_an_ideal_solar_cell_0.5_μm_thick_by_direct_absorption_percent": 0.0}, "structure": {"cell": {"a": 5.346, "b": 8.223, "c": 7.178}, "sites": [["Cd", "4a", 0, 0, 0], ["S", "4c", 0, 0.36, 0.25], ["O", "8f", 0, 0.2644, 0.0783], ["O", "8g", 0.2274, 0.4673, 0.25]], "relaxed_in": "r²SCAN", "starting_structure": "a calculated one from the Materials Project"}, "ground_state": {"method": "r²SCAN", "program": "dft", "energy_above_hull_meV_per_atom": 0, "magnetic_order": "none"}, "notes_on_the_results": {"notes": ["Every transition is moved up by 1.27 eV, which makes the least direct gap 5.42 eV, as in HSE06. The band gap in HSE06 is 5.03 eV, and without phonons nothing is absorbed between the two.", "The transition across r²SCAN's least direct gap, at Γ, is forbidden or nearly so: its Kane energy 2|p|²/m is under 0.01 eV. The first transition at that point whose mean Kane energy is 1 eV or more lies 1.81 eV higher.", "Direct absorption that is under 1 per μm, but can still matter in a thick piece, begins at the least direct gap of 5.42 eV.", "Some polarisation reaches 1 per μm at 6.57 eV, and at 6.79 eV all of them do, a spread of 0.23 eV. By axis, it is first reached at 6.76 eV along a, 6.79 eV along b and 6.57 eV along c.", "Up to 12 eV, the mean ε₂, smoothed, has peaks of 1.6 at 8.0 eV and 4.6 at 11.5 eV.", "The onsets share the error of HSE06's gap. In our tests on crystals other than halides to which it gave 4 to 6 eV, HSE06 missed 14 measured band gaps by 0.4 eV on average, nearly always too narrow, and 28 edges of absorption by as much, either way."]}, "run_times": {"this_property": ["HSE06 single point with band energies (12 atoms, 45 k-points, bands at 5 k-points): 16 s on 16 vCPUs (AMD EPYC).", "r²SCAN single point with independent-particle optics, 2 runs (12 atoms, 96 k-points): 7 s (1 k-point for the optics, 21 empty bands) and 1.8 min (36 empty bands) on 4 vCPUs (AMD EPYC).", "Together these used 12 vCPU-minutes."]}}